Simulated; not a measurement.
{"material": "amorphous Ta₀.₈Nb₀.₂O₁.₅₂N₀.₆₅ on monolayer MoS₂", "family": "amorphous insulators on monolayer channels", "design": {"channel": "MoS2", "host": "Ta", "guest": "Nb", "share": 0.2, "nitrogen": 0.3}, "what": "one periodic stack of amorphous Ta₀.₈Nb₀.₂O₁.₅₂N₀.₆₅ and monolayer MoS₂, with two interfaces", "formula": "Mo12Nb7Ta28H8N23O57S24", "method": "A stack is periodic, with one perfect trigonal prismatic sheet of 12 formula units between the two faces of a film of the insulator. The film was melted and quenched alone by the learned potential PET-MAD, with every mass set to 25 u, and four hydrogens on each face, which extra anions balance (two H₂O in an oxide). Restraints kept it within 21 Å, the anions apart, and each hydrogen on an anion near its face. That potential, with D3's dispersion, laid the sheet on the film and set the stack's height. Then r²SCAN+rVV10 relaxed its atoms for up to about eight steps at Γ, and r²SCAN at one other k-point lined up the sheet and the film's middle by the potentials at their atoms. The insulator's edges are medians over 6 cells of the glass alone, which PET-MAD quenched and r²SCAN relaxed. They are from PBE0 with 1/ε∞ of exact exchange, in one snapshot of PET-MAD's zero-point and 300 K vibrations. The sheet is cut from the 2H crystal, as r²SCAN+rVV10 relaxes that. Its edges are the free sheet's in HSE06, each moved as spin–orbit coupling moves r²SCAN's. The code is our DFT code, but for the crystal, the spin–orbit shifts and the glass's ε∞, which are VASP's.", "check_against_measurements": {"summary": "This method failed its check, against 20 barriers for holes by photoemission on MoS₂ and WS₂ of one or more layers. A change of insulator was 1.31 eV off (root mean square), where 0.5 was allowed and predicting no change gives 1.28. The values were 1.0 eV off, and the worst, one each of TiO₂ and ZnO, 2.5 eV. Three changes of channel on silica were 0.95 eV off, against 0.57. Six conduction edges by internal photoemission were from 0.4 eV too low to 1.4 eV too high. These figures are from before hydrogen was tethered to the anions in the melt. The channel's gap, which the barrier for electrons subtracts, is unchecked, as are the density, the permittivity and the bonds.", "properties": {}}, "caveats": ["The barriers rest on the dipoles of the film's faces, which the potential and the assumed amount of hydrogen set, and the standard errors leave that out. The potential feels no long-range field, and nothing keeps a film unpolarised. So a stack's barriers are for the film's middle, between faces whose own can differ by 2 eV. An insulator that is grown on a sheet may meet it quite differently, and its screening of the sheet's gap isn't included.", "A stack has a gap if r²SCAN gives it over 0.3 eV at its one k-point. The others are averaged in, and the mean is unsound if they are the majority.", "By our own rule, a cell is partly crystallised if its cations' strongest Bragg peak is over half a perfect crystal's. Glassy ones have 0.15 to 0.4 of it, and some lie between.", "The hybrid's gaps of these glasses can miss those of real films by about 2 eV either way. Silica's is 9.9 eV against a measured 8.9 (Afanas'ev and Stesmans, 2000).", "The quick quench leaves defects in some films, such as molecules of water, or silicon with under four anions."], "this_stack": {"electron_barrier_ev": 0.261, "hole_barrier_ev": 1.293, "r2scan_gap_at_one_k_point_ev": 1.782}, "mean_of_all_stacks": {"electron_barrier_ev": 0.465, "hole_barrier_ev": 1.091, "percent_with_a_gap": 100.0}, "partly_crystallised": false, "strongest_bragg_peak_of_the_cations": 0.258, "closest_pair_across_without_hydrogen": {"atoms": "S–O", "angstrom": 3.1}, "hydrogens_on_no_anion": 0, "oxygens_with_two_or_more_hydrogens": 1, "quench_ps": 13.8, "structure_from_learned_potential": {"lattice_angstrom": [[11.0, 0.0, 0.0], [-5.5, 9.526, 0.0], [0.0, 0.0, 27.34]], "sites_fractional": [["Mo", 0.1649, 0.666, 0.0552], ["S", 0.8335, 0.3339, 0.9991], ["S", 0.8332, 0.3342, 0.1128], ["Mo", 0.3336, 0.0031, 0.0547], ["S", 0.0002, 0.6666, 0.9987], ["S", 0.0001, 0.6675, 0.1124], ["Mo", 0.1663, 0.1669, 0.0556], ["S", 0.8332, 0.8339, 0.9989], ["S", 0.8341, 0.8344, 0.1124], ["Mo", 0.3333, 0.5008, 0.0558], ["S", 0.9997, 0.167, 0.9988], ["S", 0.9993, 0.1663, 0.1127], ["Mo", 0.5011, 0.8344, 0.055], ["S", 0.1663, 0.4999, 0.9988], ["S", 0.167, 0.5016, 0.1129], ["Mo", 0.5009, 0.3344, 0.0559], ["S", 0.1662, 0.0009, 0.9983], ["S", 0.1671, 0.0011, 0.112], ["Mo", 0.6673, 0.6672, 0.0557], ["S", 0.334, 0.3343, 0.999], ["S", 0.3334, 0.3342, 0.1128], ["Mo", 0.8332, 0.0003, 0.0556], ["S", 0.5004, 0.6668, 0.9987], ["S", 0.5004, 0.6682, 0.1124], ["Mo", 0.6666, 0.1674, 0.0558], ["S", 0.333, 0.8342, 0.9982], ["S", 0.3322, 0.8357, 0.1098], ["Mo", 0.8338, 0.5011, 0.0557], ["S", 0.5017, 0.1693, 0.9986], ["S", 0.4999, 0.1675, 0.1123], ["Mo", 0.0003, 0.8334, 0.0554], ["S", 0.6671, 0.5007, 0.999], ["S", 0.6673, 0.5013, 0.1127], ["Mo", 0.9999, 0.3336, 0.056], ["S", 0.6675, 0.0018, 0.9986], ["S", 0.6668, 0.0008, 0.1125], ["O", 0.2184, 0.3423, 0.685], ["O", 0.1017, 0.9825, 0.8716], ["Ta", 0.9575, 0.0527, 0.3498], ["N", 0.1434, 0.857, 0.2352], ["O", 0.6242, 0.0108, 0.2611], ["Ta", 0.1841, 0.5179, 0.8087], ["O", 0.9464, 0.5341, 0.6065], ["Ta", 0.6669, 0.998, 0.6345], ["O", 0.3641, 0.3304, 0.2729], ["O", 0.0222, 0.0656, 0.5205], ["Ta", 0.7191, 0.5449, 0.501], ["O", 0.0871, 0.3381, 0.8464], ["Ta", 0.686, 0.1498, 0.3061], ["O", 0.7728, 0.6622, 0.379], ["O", 0.4804, 0.9686, 0.4839], ["O", 0.0819, 0.5734, 0.8539], ["N", 0.513, 0.6815, 0.5302], ["O", 0.1189, 0.3206, 0.2178], ["Nb", 0.2711, 0.6992, 0.2521], ["O", 0.5741, 0.0385, 0.365], ["Ta", 0.6174, 0.0679, 0.4305], ["N", 0.7517, 0.3936, 0.5351], ["O", 0.8044, 0.3088, 0.2608], ["O", 0.1909, 0.6184, 0.6553], ["O", 0.8184, 0.2079, 0.78], ["Ta", 0.4057, 0.2549, 0.4456], ["O", 0.2772, 0.0336, 0.3229], ["O", 0.2967, 0.1728, 0.806], ["Ta", 0.8802, 0.3823, 0.4838], ["Ta", 0.7385, 0.8059, 0.4169], ["O", 0.9646, 0.9552, 0.413], ["N", 0.8355, 0.5241, 0.4503], ["Ta", 0.4408, 0.8214, 0.5261], ["N", 0.6092, 0.553, 0.6564], ["O", 0.5259, 0.1852, 0.4385], ["Ta", 0.3008, 0.5403, 0.6751], ["N", 0.0504, 0.1372, 0.7612], ["O", 0.8875, 0.0347, 0.8548], ["Ta", 0.232, 0.9675, 0.8106], ["Nb", 0.6284, 0.6751, 0.7112], ["Ta", 0.8901, 0.5909, 0.3831], ["O", 0.9544, 0.2754, 0.5176], ["O", 0.7637, 0.1963, 0.6091], ["Nb", 0.0236, 0.9272, 0.4761], ["Ta", 0.6094, 0.3933, 0.6966], ["O", 0.8053, 0.8378, 0.7339], ["O", 0.0466, 0.2121, 0.3987], ["N", 0.8479, 0.1536, 0.3357], ["O", 0.418, 0.8424, 0.2127], ["O", 0.5801, 0.3109, 0.628], ["N", 0.3218, 0.6843, 0.4686], ["Nb", 0.4215, 0.0721, 0.6991], ["N", 0.6804, 0.8244, 0.6403], ["Ta", 0.3944, 0.2271, 0.3214], ["Ta", 0.9584, 0.4692, 0.2855], ["O", 0.3958, 0.5706, 0.6164], ["Ta", 0.9675, 0.321, 0.382], ["O", 0.5689, 0.2408, 0.3116], ["N", 0.3448, 0.5788, 0.2671], ["O", 0.5865, 0.9419, 0.5712], ["O", 0.6853, 0.9367, 0.4439], ["O", 0.7641, 0.8917, 0.3553], ["Ta", 0.9519, 0.1775, 0.8142], ["Ta", 0.2614, 0.2652, 0.7558], ["O", 0.8217, 0.4763, 0.794], ["O", 0.5178, 0.9737, 0.6707], ["O", 0.234, 0.2483, 0.5824], ["N", 0.3853, 0.3021, 0.3819], ["Ta", 0.2426, 0.1758, 0.6441], ["N", 0.069, 0.4818, 0.7518], ["N", 0.8289, 0.7643, 0.4778], ["O", 0.6224, 0.5218, 0.7479], ["Nb", 0.8682, 0.3844, 0.7464], ["O", 0.0533, 0.5663, 0.5187], ["O", 0.1319, 0.4166, 0.5812], ["O", 0.3342, 0.9241, 0.8476], ["Ta", 0.7615, 0.3621, 0.6065], ["N", 0.0795, 0.4201, 0.3191], ["N", 0.8802, 0.667, 0.8887], ["O", 0.7267, 0.6274, 0.565], ["Nb", 0.1207, 0.854, 0.2998], ["Ta", 0.5988, 0.6606, 0.6005], ["N", 0.0434, 0.4781, 0.4298], ["O", 0.1071, 0.1807, 0.308], ["N", 0.7969, 0.2353, 0.4348], ["O", 0.964, 0.6416, 0.3088], ["O", 0.1142, 0.8225, 0.4875], ["N", 0.3811, 0.2501, 0.7036], ["O", 0.2994, 0.4337, 0.7834], ["O", 0.5433, 0.6583, 0.4218], ["Ta", 0.1248, 0.5791, 0.5878], ["Ta", 0.9292, 0.0166, 0.7081], ["Ta", 0.1998, 0.3603, 0.2746], ["N", 0.0611, 0.0369, 0.6616], ["Nb", 0.423, 0.5704, 0.4751], ["Ta", 0.1159, 0.2646, 0.5325], ["O", 0.319, 0.0582, 0.6373], ["O", 0.0793, 0.731, 0.3979], ["O", 0.0536, 0.7963, 0.8008], ["Ta", 0.9513, 0.6291, 0.836], ["O", 0.8422, 0.4095, 0.3521], ["N", 0.2989, 0.964, 0.7449], ["N", 0.8023, 0.4217, 0.6858], ["O", 0.0844, 0.5689, 0.2323], ["O", 0.2474, 0.3812, 0.4868], ["O", 0.824, 0.0915, 0.6828], ["O", 0.9931, 0.9144, 0.3159], ["O", 0.5876, 0.2209, 0.7303], ["O", 0.2825, 0.7596, 0.5662], ["O", 0.2327, 0.1056, 0.4646], ["O", 0.2556, 0.7705, 0.3099], ["O", 0.3414, 0.6965, 0.8148], ["N", 0.5242, 0.4435, 0.4819], ["Ta", 0.1382, 0.6658, 0.4576], ["N", 0.4507, 0.6569, 0.717], ["H", 0.5461, 0.9472, 0.2384], ["H", 0.448, 0.6143, 0.274], ["H", 0.4084, 0.8645, 0.1788], ["H", 0.1323, 0.8706, 0.1993], ["H", 0.049, 0.8911, 0.8876], ["H", 0.8322, 0.681, 0.9176], ["H", 0.0269, 0.0062, 0.8654], ["H", 0.3527, 0.7844, 0.8291]]}, "structure_after_r2scan": {"lattice_angstrom": [[11.0, 0.0, 0.0], [-5.5, 9.526, 0.0], [0.0, 0.0, 27.34]], "sites_fractional": [["Mo", 0.1485, 0.6471, 0.0502], ["S", 0.8161, 0.3151, 0.993], ["S", 0.8158, 0.3147, 0.1074], ["Mo", 0.3157, 0.982, 0.05], ["S", 0.983, 0.6476, 0.9931], ["S", 0.9824, 0.6478, 0.1075], ["Mo", 0.1488, 0.1482, 0.0503], ["S", 0.816, 0.8148, 0.9932], ["S", 0.8162, 0.815, 0.1073], ["Mo", 0.3157, 0.4814, 0.0503], ["S", 0.9826, 0.1484, 0.9929], ["S", 0.9823, 0.1481, 0.1074], ["Mo", 0.483, 0.8149, 0.0501], ["S", 0.1491, 0.4811, 0.993], ["S", 0.149, 0.481, 0.1075], ["Mo", 0.4822, 0.3148, 0.0503], ["S", 0.149, 0.9816, 0.993], ["S", 0.149, 0.9813, 0.1073], ["Mo", 0.6491, 0.6481, 0.0503], ["S", 0.3156, 0.3148, 0.9932], ["S", 0.3156, 0.3148, 0.1075], ["Mo", 0.8162, 0.9818, 0.0501], ["S", 0.4825, 0.648, 0.9931], ["S", 0.4824, 0.6484, 0.1074], ["Mo", 0.6492, 0.1483, 0.0501], ["S", 0.3155, 0.8145, 0.993], ["S", 0.3153, 0.8147, 0.1065], ["Mo", 0.816, 0.4815, 0.0503], ["S", 0.4825, 0.1485, 0.993], ["S", 0.4824, 0.1481, 0.1073], ["Mo", 0.9827, 0.8144, 0.0502], ["S", 0.6491, 0.4814, 0.9932], ["S", 0.649, 0.4814, 0.1074], ["Mo", 0.9826, 0.3147, 0.0503], ["S", 0.6494, 0.9817, 0.9929], ["S", 0.6496, 0.9818, 0.1072], ["O", 0.2445, 0.351, 0.6774], ["O", 0.0623, 0.953, 0.8646], ["Ta", 0.9748, 0.0672, 0.353], ["N", 0.1645, 0.8685, 0.2388], ["O", 0.6279, 0.02, 0.2682], ["Ta", 0.152, 0.494, 0.8104], ["O", 0.9642, 0.5162, 0.6122], ["Ta", 0.6794, 0.0133, 0.6386], ["O", 0.3822, 0.3484, 0.2788], ["O", 0.0257, 0.0705, 0.5236], ["Ta", 0.7333, 0.5674, 0.5052], ["O", 0.0674, 0.3113, 0.8442], ["Ta", 0.6987, 0.1635, 0.3115], ["O", 0.7937, 0.6724, 0.3818], ["O", 0.5166, 0.9849, 0.4966], ["O", 0.0554, 0.5468, 0.8585], ["N", 0.5395, 0.6922, 0.5255], ["O", 0.1374, 0.3403, 0.2216], ["Nb", 0.287, 0.7198, 0.2528], ["O", 0.5883, 0.057, 0.3713], ["Ta", 0.6342, 0.0812, 0.4368], ["N", 0.7691, 0.4194, 0.5389], ["O", 0.823, 0.3158, 0.2655], ["O", 0.2095, 0.6017, 0.6615], ["O", 0.7814, 0.1796, 0.7773], ["Ta", 0.4145, 0.2636, 0.4515], ["O", 0.2958, 0.0512, 0.327], ["O", 0.2613, 0.156, 0.8022], ["Ta", 0.8957, 0.4005, 0.489], ["Ta", 0.7522, 0.8156, 0.4168], ["O", 0.9784, 0.9664, 0.4158], ["N", 0.8483, 0.5409, 0.4555], ["Ta", 0.4492, 0.8167, 0.5289], ["N", 0.5774, 0.5666, 0.6564], ["O", 0.5286, 0.1868, 0.4466], ["Ta", 0.3486, 0.5524, 0.6717], ["N", 0.0297, 0.1379, 0.7523], ["O", 0.8653, 0.0118, 0.8452], ["Ta", 0.2062, 0.951, 0.8096], ["Nb", 0.6425, 0.697, 0.7145], ["Ta", 0.9107, 0.6011, 0.3875], ["O", 0.9734, 0.2902, 0.5189], ["O", 0.7343, 0.1925, 0.6065], ["Nb", 0.0361, 0.9385, 0.4795], ["Ta", 0.5935, 0.4012, 0.6928], ["O", 0.8206, 0.8503, 0.7407], ["O", 0.0628, 0.2254, 0.4023], ["N", 0.8612, 0.165, 0.3416], ["O", 0.4346, 0.8615, 0.2117], ["O", 0.5791, 0.3398, 0.6234], ["N", 0.3355, 0.6953, 0.4724], ["Nb", 0.4237, 0.0715, 0.7024], ["N", 0.7319, 0.8573, 0.6513], ["Ta", 0.4125, 0.2436, 0.3262], ["Ta", 0.9756, 0.4813, 0.2889], ["O", 0.4153, 0.6247, 0.6085], ["Ta", 0.9805, 0.3316, 0.3862], ["O", 0.5876, 0.2594, 0.316], ["N", 0.3565, 0.5965, 0.2708], ["O", 0.5997, 0.9023, 0.5809], ["O", 0.7013, 0.9474, 0.4438], ["O", 0.7824, 0.9011, 0.3554], ["Ta", 0.9267, 0.1613, 0.8081], ["Ta", 0.2372, 0.2533, 0.7512], ["O", 0.7813, 0.4507, 0.7974], ["O", 0.5335, 0.9801, 0.6778], ["O", 0.2551, 0.2489, 0.5779], ["N", 0.4028, 0.3164, 0.3879], ["Ta", 0.2586, 0.178, 0.6408], ["N", 0.0195, 0.4532, 0.7596], ["N", 0.8388, 0.7766, 0.4802], ["O", 0.6244, 0.5306, 0.7451], ["Nb", 0.8214, 0.3588, 0.7482], ["O", 0.0684, 0.5717, 0.524], ["O", 0.1601, 0.4213, 0.5804], ["O", 0.3116, 0.92, 0.849], ["Ta", 0.7628, 0.3738, 0.6092], ["N", 0.0931, 0.4309, 0.3238], ["N", 0.8662, 0.6624, 0.883], ["O", 0.7382, 0.6503, 0.5718], ["Nb", 0.1405, 0.8693, 0.3039], ["Ta", 0.6218, 0.7073, 0.601], ["N", 0.0525, 0.4959, 0.4329], ["O", 0.1215, 0.194, 0.3109], ["N", 0.8099, 0.25, 0.44], ["O", 0.9891, 0.6556, 0.3146], ["O", 0.1221, 0.8301, 0.4947], ["N", 0.3801, 0.2443, 0.7041], ["O", 0.2736, 0.423, 0.7766], ["O", 0.5558, 0.6683, 0.4178], ["Ta", 0.147, 0.5786, 0.5934], ["Ta", 0.9203, 0.0068, 0.6976], ["Ta", 0.218, 0.3781, 0.2781], ["N", 0.0775, 0.0435, 0.6597], ["Nb", 0.4425, 0.5782, 0.4723], ["Ta", 0.1337, 0.2728, 0.531], ["O", 0.3371, 0.0599, 0.6379], ["O", 0.097, 0.7481, 0.404], ["O", 0.0446, 0.7675, 0.7968], ["Ta", 0.9319, 0.6045, 0.8336], ["O", 0.8569, 0.4198, 0.3551], ["N", 0.2932, 0.9612, 0.7454], ["N", 0.7854, 0.4297, 0.685], ["O", 0.1007, 0.5831, 0.2358], ["O", 0.2657, 0.3855, 0.484], ["O", 0.8462, 0.1236, 0.6779], ["O", 0.013, 0.9272, 0.3193], ["O", 0.5912, 0.2329, 0.7305], ["O", 0.2914, 0.7646, 0.5699], ["O", 0.2373, 0.112, 0.4683], ["O", 0.2816, 0.7934, 0.3114], ["O", 0.3055, 0.677, 0.8122], ["N", 0.5401, 0.4566, 0.4846], ["Ta", 0.1518, 0.6807, 0.4638], ["N", 0.468, 0.6798, 0.7215], ["H", 0.558, 0.9638, 0.2418], ["H", 0.4477, 0.6357, 0.2904], ["H", 0.4192, 0.8982, 0.1815], ["H", 0.1366, 0.8831, 0.2048], ["H", 0.0011, 0.8558, 0.8768], ["H", 0.8096, 0.6708, 0.9104], ["H", 0.9923, 0.9846, 0.8585], ["H", 0.3281, 0.7663, 0.8275]]}, "definitions": "The barrier for holes is the channel's valence edge less the insulator's, and that for electrons is the insulator's conduction edge less the channel's. By our own rule, the glass's valence edge passes over one filled level for every 20 anions, which in oxides usually puts it 0.2 to 0.7 eV under the highest, and with nitrogen can put it further. Its conduction edge passes over up to as many empty levels that are spread over fewer than ten atoms.", "run_times": ["r²SCAN and HSE06 on the channel in our DFT code, 2 runs (3 to 12 atoms): 8 to 30 s each on 16 vCPUs (AMD EPYC, Intel Xeon).", "melt, quench and vibrations of the glass with PET-MAD, 6 runs (95 atoms): 1,629 to 1,989 s each on 4 vCPUs (AMD EPYC).", "r²SCAN relaxation of the glass in our DFT code, 6 runs (95 atoms): 158 to 408 s each on 16 vCPUs (AMD EPYC, Intel Xeon).", "levels of the glass in our DFT code, once with HSE06 and twice with dielectric-dependent PBE0, 6 runs (95 atoms): 181 to 330 s each on 16 vCPUs (AMD EPYC, Intel Xeon).", "melt and quench of the film with PET-MAD, 16 runs (123 atoms): 749 to 2,502 s each on 4 vCPUs (AMD EPYC, Intel Xeon).", "relaxation of the sheet on the film with PET-MAD and D3, 16 runs (159 atoms): 162 to 1,075 s each on 4 vCPUs (AMD EPYC, Intel Xeon).", "r²SCAN+rVV10 relaxation of the stack in our DFT code, 16 runs (159 atoms): 79 to 148 s each on 16 vCPUs (AMD EPYC, Intel Xeon)."]}